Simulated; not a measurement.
{"formula": "La2Ag2Ti3O10", "space_group": "I4/mmm", "property": "shifts of the vibrations at Γ with pressure", "method": {"name": "harmonic modes at Γ, from force constants by perturbation theory in r²SCAN, in cells with 2% less and more volume, with the shape and atoms relaxed", "program": "The DFT code, with our own scripts for the modes and their slopes", "known_error": "In our tests on 14 insulators without moments, half of 62 measured slopes, all under 10 cm⁻¹ per GPa, were met within 0.4, and nine in ten within 1.1."}, "notes": ["A Grüneisen parameter is −d ln ν/d ln V, and a slope is that times the frequency over the bulk modulus, both at zero pressure and 0 K.", "Under 50 cm⁻¹ neither a Grüneisen parameter nor a slope counts as a value, since a small error in the forces can change them much.", "In our tests, two codes' Grüneisen parameters differed by up to 0.15 for lines above 170 cm⁻¹, and mostly by up to 0.4 for those from 90 to 150, and none under 90 was compared. For a line near 90 cm⁻¹ that pressure softens fast, they were −5.9 and −4.4.", "Polar modes are taken at their transverse frequencies.", "Wavevectors q are in the reciprocal axes of the conventional cell.", "The remaining notes are on the crystal's structure and ground state.", "r²SCAN puts Cu's and Ag's filled d levels too high, so such a compound's gap is typically 0.8 to 1.5 eV too narrow, and can close."], "caution": "Some of these results are doubtful; see the notes after them.", "structure": {"cell": {"a": 3.837, "c": 28.823}, "sites": [["Ag", "4e", 0, 0, 0.2869], ["La", "4e", 0, 0, 0.4253], ["Ti", "2a", 0, 0, 0], ["Ti", "4e", 0, 0, 0.1474], ["O", "4c", 0, 0.5, 0], ["O", "4e", 0, 0, 0.067], ["O", "4e", 0, 0, 0.2081], ["O", "8g", 0, 0.5, 0.1322]], "relaxed_in": "r²SCAN", "starting_structure": "a measured one from the Crystallography Open Database"}, "values": {"highest_mode_slope_cm-1_per_GPa": 6.2, "highest_mode_gruneisen_parameter": 0.97, "least_gruneisen_parameter_of_modes_from_50_cm-1": 0.34, "modes": [{"frequency_cm-1": 12, "symmetry": "Eu", "allowed_in": "infrared", "gruneisen_parameter": null, "slope_cm-1_per_GPa": null, "kinetic_energy_and_motion": "Ag 72%"}, {"frequency_cm-1": 31, "symmetry": "Eg", "allowed_in": "Raman", "gruneisen_parameter": null, "slope_cm-1_per_GPa": null, "kinetic_energy_and_motion": "Ag 89%"}, {"frequency_cm-1": 63, "symmetry": "Eg", "allowed_in": "Raman", "gruneisen_parameter": 4.7, "slope_cm-1_per_GPa": 2.2, "kinetic_energy_and_motion": "La 72%"}, {"frequency_cm-1": 71, "symmetry": "Eu", "allowed_in": "infrared", "gruneisen_parameter": 9.7, "slope_cm-1_per_GPa": 5.1, "kinetic_energy_and_motion": "O 66%, La 32%"}, {"frequency_cm-1": 82, "symmetry": "A1g", "allowed_in": "Raman", "gruneisen_parameter": 4.7, "slope_cm-1_per_GPa": 2.9, "kinetic_energy_and_motion": "Ag 77%"}, {"frequency_cm-1": 96, "symmetry": "A2u", "allowed_in": "infrared", "gruneisen_parameter": 5.0, "slope_cm-1_per_GPa": 3.5, "kinetic_energy_and_motion": "Ag 64%, O 17%"}, {"frequency_cm-1": 121, "symmetry": "Eu", "allowed_in": "infrared", "gruneisen_parameter": 1.4, "slope_cm-1_per_GPa": 1.3, "kinetic_energy_and_motion": "O 61%, Ti 31%"}, {"frequency_cm-1": 125, "symmetry": "A1g", "allowed_in": "Raman", "gruneisen_parameter": 2.2, "slope_cm-1_per_GPa": 2.1, "kinetic_energy_and_motion": "La 59%, Ag 19%"}, {"frequency_cm-1": 135, "symmetry": "Eg", "allowed_in": "Raman", "gruneisen_parameter": 3.0, "slope_cm-1_per_GPa": 3.0, "kinetic_energy_and_motion": "O 45%, Ti 34%, La 20%"}, {"frequency_cm-1": 179, "symmetry": "Eu", "allowed_in": "infrared", "gruneisen_parameter": 0.96, "slope_cm-1_per_GPa": 1.3, "kinetic_energy_and_motion": "Ti 55%, O 44%"}, {"frequency_cm-1": 180, "symmetry": "A2u", "allowed_in": "infrared", "gruneisen_parameter": 1.99, "slope_cm-1_per_GPa": 2.7, "kinetic_energy_and_motion": "La 44%, O 30%, Ti 24%"}, {"frequency_cm-1": 191, "symmetry": "Eu", "allowed_in": "infrared", "gruneisen_parameter": 0.82, "slope_cm-1_per_GPa": 1.2, "kinetic_energy_and_motion": "O 57%, Ti 33%"}, {"frequency_cm-1": 197, "symmetry": "Eg", "allowed_in": "Raman", "gruneisen_parameter": 0.34, "slope_cm-1_per_GPa": 0.5, "kinetic_energy_and_motion": "O 82%"}, {"frequency_cm-1": 216, "symmetry": "B2u", "allowed_in": "neither Raman nor infrared", "gruneisen_parameter": 1.01, "slope_cm-1_per_GPa": 1.6, "kinetic_energy_and_motion": "O 100%"}, {"frequency_cm-1": 219, "symmetry": "A2u", "allowed_in": "infrared", "gruneisen_parameter": 1.95, "slope_cm-1_per_GPa": 3.2, "kinetic_energy_and_motion": "Ti 53%, O 34%"}, {"frequency_cm-1": 226, "symmetry": "A1g", "allowed_in": "Raman", "gruneisen_parameter": 1.51, "slope_cm-1_per_GPa": 2.5, "kinetic_energy_and_motion": "Ti 46%, La 30%, O 19%"}, {"frequency_cm-1": 232, "symmetry": "Eu", "allowed_in": "infrared", "gruneisen_parameter": 1.94, "slope_cm-1_per_GPa": 3.3, "kinetic_energy_and_motion": "O 65%, Ti 34%"}, {"frequency_cm-1": 262, "symmetry": "Eg", "allowed_in": "Raman", "gruneisen_parameter": 2.2, "slope_cm-1_per_GPa": 4.3, "kinetic_energy_and_motion": "O 64%, Ti 36%; stretches Ti–O"}, {"frequency_cm-1": 273, "symmetry": "Eu", "allowed_in": "infrared", "gruneisen_parameter": 1.35, "slope_cm-1_per_GPa": 2.7, "kinetic_energy_and_motion": "O 81%, Ti 18%"}, {"frequency_cm-1": 296, "symmetry": "B1g", "allowed_in": "Raman", "gruneisen_parameter": 0.72, "slope_cm-1_per_GPa": 1.6, "kinetic_energy_and_motion": "O 100%"}, {"frequency_cm-1": 300, "symmetry": "B2u", "allowed_in": "neither Raman nor infrared", "gruneisen_parameter": 0.76, "slope_cm-1_per_GPa": 1.7, "kinetic_energy_and_motion": "O 100%"}, {"frequency_cm-1": 301, "symmetry": "Eg", "allowed_in": "Raman", "gruneisen_parameter": 0.75, "slope_cm-1_per_GPa": 1.7, "kinetic_energy_and_motion": "O 99%"}, {"frequency_cm-1": 403, "symmetry": "A2u", "allowed_in": "infrared", "gruneisen_parameter": 0.58, "slope_cm-1_per_GPa": 1.7, "kinetic_energy_and_motion": "O 53%, Ti 46%"}, {"frequency_cm-1": 470, "symmetry": "A2u", "allowed_in": "infrared", "gruneisen_parameter": 0.5, "slope_cm-1_per_GPa": 1.8, "kinetic_energy_and_motion": "O 85%"}, {"frequency_cm-1": 503, "symmetry": "A1g", "allowed_in": "Raman", "gruneisen_parameter": 0.56, "slope_cm-1_per_GPa": 2.1, "kinetic_energy_and_motion": "O 87%"}, {"frequency_cm-1": 557, "symmetry": "Eu", "allowed_in": "infrared", "gruneisen_parameter": 1.54, "slope_cm-1_per_GPa": 6.4, "kinetic_energy_and_motion": "O 98%; stretches Ti–O"}, {"frequency_cm-1": 559, "symmetry": "Eg", "allowed_in": "Raman", "gruneisen_parameter": 1.52, "slope_cm-1_per_GPa": 6.3, "kinetic_energy_and_motion": "O 98%; stretches Ti–O"}, {"frequency_cm-1": 582, "symmetry": "A2u", "allowed_in": "infrared", "gruneisen_parameter": 1.33, "slope_cm-1_per_GPa": 5.8, "kinetic_energy_and_motion": "O 84%, Ti 16%; stretches Ti–O"}, {"frequency_cm-1": 608, "symmetry": "Eu", "allowed_in": "infrared", "gruneisen_parameter": 1.4, "slope_cm-1_per_GPa": 6.3, "kinetic_energy_and_motion": "O 98%; stretches Ti–O"}, {"frequency_cm-1": 660, "symmetry": "A1g", "allowed_in": "Raman", "gruneisen_parameter": 1.02, "slope_cm-1_per_GPa": 5.0, "kinetic_energy_and_motion": "O 98%; stretches Ti–O"}, {"frequency_cm-1": 823, "symmetry": "A2u", "allowed_in": "infrared", "gruneisen_parameter": 1.11, "slope_cm-1_per_GPa": 6.8, "kinetic_energy_and_motion": "O 77%, Ti 23%; stretches Ti–O"}, {"frequency_cm-1": 866, "symmetry": "A1g", "allowed_in": "Raman", "gruneisen_parameter": 0.97, "slope_cm-1_per_GPa": 6.2, "kinetic_energy_and_motion": "O 75%, Ti 25%; stretches Ti–O"}], "bulk_modulus_GPa": 135, "percent_change_of_axes_for_1_percent_of_volume": {"a": 0.19, "c": 0.62}}, "ground_state": {"method": "r²SCAN", "program": "dft", "energy_above_hull_meV_per_atom": 38, "magnetic_order": "none"}, "notes_on_the_results": {"notes": ["The line at 12 cm⁻¹ would turn imaginary within the range of volume, so its slope holds only close to the relaxed crystal.", "The lowest frequency is too near zero to tell whether the crystal would distort, since for such a vibration a real one under 20 cm⁻¹ can't be told from an imaginary one.", "Its harmonic spectrum, by frozen waves, has a mode of 197i cm⁻¹ at q = (1/2, 1/2, 1/2), so the crystal may distort at 0 K, and all of this is for the undistorted structure."]}, "run_times": {"this_property": ["r²SCAN relaxation in a fixed cell, 5 runs (17 atoms, 200 k-points): from 10 s (2 steps) to 17 s (4 steps) on 16 vCPUs (AMD EPYC), summing to 69 s.", "r²SCAN DFPT Γ-point phonons with their ground state, 3 runs (17 atoms, 81 k-points): 25 to 34 s each on 16 vCPUs (AMD EPYC), summing to 89 s.", "Together these used 42 vCPU-minutes."]}}